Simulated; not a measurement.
{"formula": "TiNiAuZn", "space_group": "F-43m", "property": "optical response and colour of a metal", "method": {"name": "r²SCAN", "program": "dft", "known_error": "In our tests on 21 metals, its reflectance near 633 nm missed the measured one by 4 percentage points in the median, but by 19 to 28 in copper, TiN and AuAl₂, and in an earlier test by 38 in VN."}, "notes": ["The spectrum is that of independent particles, without local fields or spin–orbit coupling. The free electrons' damping isn't calculated, but taken as 0.1 eV. The transitions between bands are smeared by 0.1 eV, and their lifetimes, which would smooth peaks and dips, are left out.", "A reflectance is a flat surface's at normal incidence, and the colour is that of its mirror reflection in daylight. They and ε are means over polarisations. The film is free-standing and has that mean ε, and the sunlight is AM1.5G. The sphere is far smaller than the wavelength, and a value for a range is a mean over photon energy. The dip is the lowest clear local minimum from 390 to 750 nm, and its place is only rough.", "r²SCAN puts the filled d bands of Au too high, so any transitions from them begin too low, in a true metal by some tenths of an eV.", "The lowest plasmon is taken as the first energy at which ε₁ rises through zero with an ε₂ under 2, or under 5 if that zero is sharp. The strongest peak of energy loss can lie far higher. Over 8 eV ε₁ often grazes zero, so the plasmon can be many eV wide, and another zero could have counted. Its energy hasn't been tested against measurement."], "values": {"unscreened_plasma_energy_of_free_electrons_eV": 4.72, "lowest_plasmon_eV": 13.04, "interband_onset_eV": null, "reflectance_percent": {"450 nm": 54, "550 nm": 49, "633 nm": 52, "650 nm": 51}, "permittivity_at_633_nm": {"ε1": 3.3, "ε2": 21}, "dip_in_reflectance": {"wavelength_nm": 500, "reflectance_percent": 46}, "interband_ε2": {"0.5 eV": 77, "0.75 eV": 41, "1 eV": 20, "1.25 eV": 12, "1.5 eV": 13, "2 eV": 20, "3 eV": 17, "5 eV": 5.5}, "colour_CIELAB": {"L*": 75, "a*": 5, "b*": -4, "C*": 6}, "sunlight_absorbed_by_an_opaque_piece_percent": 43, "daylight_through_a_10_nm_film_percent": 25, "absorption_of_a_small_sphere_in_water_um2_per_um3": {"400 to 700 nm": 13, "700 to 1350 nm": 7.6}, "mean_interband_ε2_from_800_to_2500_nm": 29}, "structure": {"cell": {"a": 6.121}, "sites": [["Ti", "4a", 0, 0, 0], ["Ni", "4c", 0.25, 0.25, 0.25], ["Au", "4d", 0.75, 0.75, 0.75], ["Zn", "4b", 0.5, 0.5, 0.5]], "relaxed_in": "r²SCAN", "starting_structure": "a calculated one from the Alexandria database"}, "ground_state": {"method": "r²SCAN", "program": "dft", "energy_above_hull_meV_per_atom": 84, "magnetic_order": "none"}, "notes_on_the_results": {"notes": ["The mean ε₁ first rises through zero at 1.44 eV, but with an ε₂ of 13 that is too damped to count as a plasmon. The lowest zero that is sharp, or has little loss, is the plasmon at 13.04 eV.", "Up to 8 eV, the mean ε₂ of the transitions between bands has local peaks of 22 at 2.7 eV and 13 at 5.8 eV. It is already over 1 at 0.3 eV, the lowest energy that is looked at, so no onset is given. A clear window, in which it stays under 1 just above the plasmon, is looked for only where the plasmon lies under 5 eV.", "Between 0.5 and 5 eV, a small sphere of it in water absorbs with its most prominent peak at 4.50 eV, where its cross-section for each volume is 78 μm² per μm³ and ε is −1.7 + 5.5i. The sphere's plasmon needs ε₁ near −3.5 and a small ε₂."]}, "run_times": {"this_property": ["r²SCAN single point with independent-particle optics (4 atoms, 1,024 k-points, 61 bands, k·p interpolation between the k-points): 27 s on 4 vCPUs (Intel Xeon)."]}}